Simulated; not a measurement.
{"property": "capture of carriers at a defect's level", "host": "β-Ga₂O₃", "formula": "Ga2O3", "space_group": "C2/m", "defect": "C on a site of O next to Zn on a site of Ga", "symbol": "C_O–Zn_Ga", "level": "(0/-1)", "lies_on": "site 1 of Ga's 2 kinds (4 O at a mean 1.84 Å in the crystal) and site 3 of O's 3 kinds (3 Ga at a mean 1.87 Å in the crystal)", "series": ["Capture at the levels of C_O–Zn_Ga in β-Ga₂O₃", "Capture at the (0/-1) level of C_O in β-Ga₂O₃, alone and with a neighbouring defect", "Capture at the (0/-1) level of Zn_Ga in β-Ga₂O₃, alone and with a neighbouring defect"], "method": "Every value is calculated by DFT, and not measured, in our plane-wave PAW DFT code. Each is under its method's name: the screened hybrid HSE06; DD-r²SCAN, which is r²SCAN with a share of 1/ε∞ = 0.265 of unscreened exact exchange; the middle-range hybrid HISS; or plain r²SCAN, whose gap is too narrow. The cell has 170 sites, on r²SCAN's lattice, with one mean-value k-point and smooth cutoffs centred on 510 eV (HSE06 and HISS) and 540 eV (DD-r²SCAN and r²SCAN). Each charge's start came from a search of many sites, shapes and spins in r²SCAN and HSE06, on an earlier build. HSE06 relaxed those starts. To find two states that a downhill path joins, one charge's structure is then given the other charge and relaxed. Each method relaxed both states at those spins, and followed each along the line through the minima, with closed shells kept unpolarised. Lower electronic states were searched for at both minima's structures, and not at the other points. The points take a looser SCF tolerance than the default, which moved a test's energy by under 0.2 meV. Where the carrier leaves its orbital on the defect, the difference of the two curves is extended as a straight line. Levels have Kumagai and Oba's correction (Phys. Rev. B 89, 195205), and count from that method's own band edges. The ions beyond the cell are added, as a second vibration that a point charge displaces, to the relaxation energies, Huang–Rhys factors, light, barriers and cross-sections. Cross-sections follow Alkauskas, Yan and Van de Walle (Phys. Rev. B 90, 075202), on each method's anharmonic curves. All take HSE06's electron–phonon coupling with the bands within 26 meV of the edge, uncorrected for the cell's charge, and a point charge's Sommerfeld factor at HSE06's harmonic mean mass. That analysis is by our own code. There is no spin–orbit coupling, dispersion term, vibrational entropy or narrowing of the gap by vibrations.", "lab_check": {"result": "This kind missed most of the marks that were set before it was compared with measurements. Only its levels passed. The figures are HSE06's, mostly for Si, Ge and GaN, and no gate oxide or silicon nitride was checked.", "levels": "Passed in HSE06 and DD-r²SCAN, and missed in the other two. 55 of 57 were found, and missed by 0.13 eV on average (10% of the gap), and by up to 0.67. DD-r²SCAN's missed by 0.13, HISS's by 0.18 and r²SCAN's by 0.28. Differences within a host missed by 0.14 eV, which is 90% of their mean size, though those over 0.2 eV had the right sign in 93% of pairs. The only three in oxides (Ga₂O₃ and ZnO) were all about 0.4 eV too shallow (34 to 71% of their depth). HSE06's gaps of GaN and AlN are 8% too narrow, and the other hybrids' 5 to 16% too wide. Oxides' gaps may be further off.", "relaxation_energies": "Missed. 20 were too large by 0.17 eV on average (53% of the measured mean), as an offset and not a factor, and the other hybrids' were larger still. In GaN about 0.07 eV of that comes from how the measured ones are defined. Changes within a host were good to 28%, and those over 0.1 eV had the right sign in 96% of pairs. Ten phonon energies were 37% too low, largely as they leave out the ions beyond the cell.", "light": "Missed. All 16 energies were too low, by 0.45 eV on average (17%; DD-r²SCAN's missed by 12% and HISS's by 11%) and by up to 1.3 in ZnO, though changes over 0.2 eV within a host all had the right sign. Ten widths in GaN were within 11% on average, but their order was unreliable.", "cross_sections": "Missed badly. 30 of 44 got a value. The 16 that release under three times their relaxation energy were off by a median factor of 10, and by up to 10⁵. The other 14 were off by a median factor of about 6,000, and by up to 10¹⁰ or more, nearly all too low, as were all 7 at attractive centres.", "barriers": "Missed. The cross-sections' own had a value for only 11, which missed by 0.02 eV on average, or as much as their size. Of the 16 classical barriers on the curves, 8 were under 0.1 eV, and the rest were 0.12 to 2.3 eV. So a high barrier or a small cross-section here doesn't show that the real capture is slow."}, "known_error": "A random sample, of 69 levels of 25 defects, was repeated in HSE06 in a cell about twice as large, at one k-point. In gaps over 2 eV the levels moved by 0.3% of the gap on average, the relaxation energies by 1.5% of their mean and the barriers by 5% of theirs. In narrower gaps those were 1.3%, 7% and 27%, the last mostly in a few cases. Cross-sections typically moved under twofold, but at worst by over 10⁵ (in Ge). By the later, fuller set of those repeats, about one in nine distances between the minima, and one in seven Huang–Rhys factors, moved by 10% or more. Searching 26 crossings in all coordinates changed their barriers by about 20% of their mean, and lowered 5 by over 0.1 eV. In a small cell, VASP's HSE06 repeated 172 sums of the two relaxation energies to 0.3% of their mean in the wider gaps, and to 0.5% in the narrower. In one more it ended in another electronic state, and was 55% higher. A barrier that rests on an extended curve is rough. Searching 61 defects again, with three times the random moves, found a lower state at 7 of their 183 stable charges (4%).", "definitions": "Q is the mass-weighted distance along the straight line from the higher charge's minimum (x = 0) to the lower's (x = 1). A charge's relaxation energy is its energy at the other's structure above its own minimum. Its phonon energy is from the cell's curvature along Q about that minimum, and its Huang–Rhys factor counts the phonons in its relaxation. A barrier on the curves is the least classical energy at which the two states meet, with the carrier at its band's edge. Tunnelling or a crossing off the line can make a real activation energy far lower, and a repulsive centre's field adds to it. Marcus's is (released − λ)²/4λ, for the mean relaxation energy λ, where the two are within twofold. A capture is inverted if it releases more than the final charge's relaxation energy. Light's energies are vertical ones, between the level and that band's edge. They're given where they lie in the gap and both charges keep the carrier on the defect, and don't show that it glows. A width is at half height, for a Gaussian. It takes one vibration along the line for all those in the cell, and so is narrower than they would give wherever soft and stiff ones both take part. A cross-section is for direct capture by many phonons alone, into one final structure, and is the coefficient over √(3kT/m), with the density-of-states mass. It leaves out capture through excited or hydrogen-like states, other vibrations, Auger capture and light, so a real one can be far larger. The carrier is taken to be in its band, though many oxides trap holes by themselves. A host's atom between the sites, with an empty site beside it, has sometimes just swung aside by about 1 Å, with its bonds whole. A small v is a vacancy.", "notes_with_values_in_HSE06_unless_they_name_another_method": ["In this host HSE06 traps a hole with no defect, about 0.24 eV from its band's edge. So a defect binds one only by as much as its level is deeper than that.", "Some of these results are doubtful; see the notes after them."], "band_gap_eV": {"HSE06": 4.21, "DD-r²SCAN": 5.54, "HISS": 5.39, "r²SCAN": 3.02}, "level_above_valence_band_eV": {"HSE06": 3.07, "DD-r²SCAN": 3.88, "HISS": 3.76, "r²SCAN": 2.25}, "distance_between_the_minima_u½Å": {"HSE06": 2.29, "DD-r²SCAN": 2.33, "HISS": 2.35, "r²SCAN": 2.23}, "longest_move_of_an_atom_Å": {"HSE06": 0.12, "DD-r²SCAN": 0.13, "HISS": 0.14, "r²SCAN": 0.13}, "part_of_each_relaxation_energy_from_ions_beyond_the_cell_eV": 0.3, "states": [{"charge": 0, "net_spin_μB": 1, "structure_in_HSE06": "One C lies 0.73 Å from a 3-fold site of O, with 1 O at 1.45 Å, 2 Ga at 1.99 to 2.00 Å and 1 Zn at 2.16 Å. One Zn lies on a 4-fold site of Ga, with 3 O at 1.88 to 1.95 Å and 1 C at 2.16 Å. Those two atoms are 2.16 Å apart.", "relaxation_energy_eV": {"HSE06": 1.1, "DD-r²SCAN": 1.19, "HISS": 1.21, "r²SCAN": 1.01}, "phonon_energy_meV": {"HSE06": 36, "DD-r²SCAN": 38, "HISS": 38, "r²SCAN": 36}, "Huang_Rhys_factor": {"HSE06": 26.0, "DD-r²SCAN": 27.0, "HISS": 28.0, "r²SCAN": 24.0}}, {"charge": -1, "net_spin_μB": 0, "structure_in_HSE06": "One C lies 0.63 Å from a 3-fold site of O, with 1 O at 1.60 Å, 2 Ga at 1.92 to 1.95 Å and 1 Zn at 1.96 Å. One Zn lies on a 4-fold site of Ga, with 3 O at 1.94 to 2.03 Å and 1 C at 1.96 Å. Those two atoms are 1.96 Å apart.", "relaxation_energy_eV": {"HSE06": 1.16, "DD-r²SCAN": 1.25, "HISS": 1.28, "r²SCAN": 1.08}, "phonon_energy_meV": {"HSE06": 38, "DD-r²SCAN": 39, "HISS": 40, "r²SCAN": 36}, "Huang_Rhys_factor": {"HSE06": 27.0, "DD-r²SCAN": 28.0, "HISS": 29.0, "r²SCAN": 25.0}}], "electron_capture": {"reaction": "C_O–Zn_Ga(0) + e⁻ → C_O–Zn_Ga(-1)", "centre": "neutral", "energy_released_eV": {"HSE06": 1.14, "DD-r²SCAN": 1.66, "HISS": 1.63, "r²SCAN": 0.78}, "barrier_on_the_curves_eV": {"HSE06": 0.0, "DD-r²SCAN": 0.03, "HISS": 0.02, "r²SCAN": 0.02}, "Marcus's_barrier_eV": {"HSE06": 0.0, "DD-r²SCAN": 0.04, "HISS": 0.03, "r²SCAN": 0.02}, "emitted_light_eV": {"DD-r²SCAN": 0.41, "HISS": 0.35}, "absorbed_light_that_frees_the_carrier_eV": {"HSE06": 2.24, "DD-r²SCAN": 2.85, "HISS": 2.85, "r²SCAN": 1.79}, "doubts_on_the_cross_section": "The coupling along the line is very weak, as it is where symmetry forbids it, so other vibrations, or a band just past the edge, may carry the capture.", "direct_multiphonon_cross_section_at_300_K_cm²": {"HSE06": 2.5e-17, "DD-r²SCAN": 1.2e-17, "HISS": 1.5e-17, "r²SCAN": 1.1e-17}, "its_range_among_the_hybrids_in_decades": 0.3, "in_HSE06": {"coupling_eV_per_u½Å": 0.0021, "coupling_taken_at": "C_O–Zn_Ga(-1)", "Sommerfeld_factor_at_300_K": 1.0, "coefficient_at_300_K_cm³_per_s": 5.7e-10, "cross_section_cm²": {"150 K": 4.1e-17, "450 K": 1.8e-17}, "its_activation_energy_near_300_K_eV": -0.02}}, "hole_capture": {"reaction": "C_O–Zn_Ga(-1) + h⁺ → C_O–Zn_Ga(0)", "centre": "attractive", "energy_released_eV": {"HSE06": 3.07, "DD-r²SCAN": 3.88, "HISS": 3.76, "r²SCAN": 2.25}, "Marcus's_barrier_eV": {"HSE06": 0.83, "DD-r²SCAN": 1.45, "HISS": 1.26, "r²SCAN": 0.35}, "emitted_light_eV": {"HSE06": 1.97, "DD-r²SCAN": 2.69, "HISS": 2.54, "r²SCAN": 1.23}, "its_width_at_0_K_eV": {"HSE06": 0.53, "DD-r²SCAN": 0.55, "HISS": 0.56, "r²SCAN": 0.5}, "absorbed_light_that_frees_the_carrier_eV": {"DD-r²SCAN": 5.13, "HISS": 5.04}, "doubts_on_the_cross_section": "An attractive centre often captures much faster through its hydrogen-like states.", "direct_multiphonon_cross_section_at_300_K_cm²": {"HSE06": 2.3e-22, "DD-r²SCAN": "under 1e-24", "HISS": "under 1e-24", "r²SCAN": 1.6e-17}, "in_HSE06": {"coupling_eV_per_u½Å": 0.019, "coupling_taken_at": "C_O–Zn_Ga(0)", "Sommerfeld_factor_at_300_K": 28.0, "coefficient_at_300_K_cm³_per_s": 1.4e-15, "cross_section_cm²": {"150 K": 3.3e-23, "450 K": 2.9e-21}, "its_activation_energy_near_300_K_eV": 0.13}}, "agreement_between_methods": {"the_level_lies": {"in the gap's upper half": "HSE06, DD-r²SCAN, HISS and r²SCAN"}, "the_lower_barrier_on_the_curves_is": {"the electron's": "HSE06, DD-r²SCAN, HISS and r²SCAN"}, "the_electron's_capture_is": {"not inverted": "HSE06 and r²SCAN", "inverted": "DD-r²SCAN and HISS"}, "the_hole's_capture_is": {"inverted": "HSE06, DD-r²SCAN, HISS and r²SCAN"}, "range_of_λ_among_the_hybrids_as_percent_of_its_mean": 10}, "atoms_in_HSE06": {"orbital_that_takes_the_carrier": "By Löwdin's projections at x = 0.5 and one k-point, which can make like atoms differ, it has 61% on C1 (mostly p) and 8% on Zn1 (mostly s), and 1% on the half of the atoms that is furthest from the defect.", "bonds_and_near_distances_that_change_most_Å_from_0_to_-1": ["C1–Zn1 2.156 → 1.963", "O1–C1 1.452 → 1.596", "Ga3–O1 2.341 → 2.237", "O4–Zn1 1.953 → 2.035", "Ga1–C1 1.990 → 1.920", "Ga2–O5 2.177 → 2.245"], "columns": "atom | place at x = 0, in Å from the defect's middle | move to x = 1, in Å | moments at x = 0 and 1, in μB | Bader charges likewise", "nearest_atoms": ["C1 | 0.52 0.80 0.51 | -0.02 -0.05 -0.10 | 0.53 0.00 | -0.40 -0.82", "Zn1 | -0.52 -0.80 -0.51 | 0.11 0.04 0.04 | 0.13 0.00 | 1.27 1.18", "O1 | 0.18 0.74 1.92 | -0.04 0.00 0.05 | 0.08 0.00 | -1.24 -1.21", "O2 | -0.95 -0.78 -2.34 | -0.02 -0.03 0.02 | 0.01 0.00 | -1.32 -1.33", "O3 | 0.57 -2.35 -0.20 | 0.01 -0.07 -0.02 | 0.02 0.00 | -1.32 -1.34", "O4 | -1.92 -0.77 0.86 | -0.04 -0.05 0.01 | 0.03 0.00 | -1.32 -1.33", "Ga1 | -0.52 2.20 -0.45 | 0.09 0.01 0.03 | 0.05 0.00 | 1.80 1.75", "Ga2 | 2.48 0.67 0.09 | -0.06 0.04 0.00 | 0.03 0.00 | 1.88 1.83", "O5 | 2.37 -0.93 1.56 | -0.01 -0.03 0.02 | 0.00 0.00 | -1.34 -1.35", "Ga3 | -2.15 0.72 2.14 | 0.06 -0.01 -0.03 | 0.00 0.00 | 2.02 2.02"]}, "curves_in_HSE06": {"columns": "x | Q in u½Å | the cell's energy in eV above its own minimum, of C_O–Zn_Ga(0) | of C_O–Zn_Ga(-1). Brackets mark a point that the curve leaves out, as one charge's electrons are changing their state there or before it, and a dash one that wasn't obtained.", "points": ["-1.69 | -3.88 | 2.612 | –", "-1.26 | -2.89 | 1.411 | (3.827)", "-0.84 | -1.92 | 0.609 | (2.773)", "-0.41 | -0.95 | 0.145 | 1.703", "0.00 | 0.00 | 0.000 | 0.861", "0.25 | 0.57 | 0.051 | 0.487", "0.50 | 1.15 | 0.204 | 0.218", "0.75 | 1.72 | 0.454 | 0.055", "1.00 | 2.29 | 0.800 | 0.000", "1.40 | 3.21 | 1.551 | 0.144", "1.81 | 4.16 | 2.581 | 0.608", "2.23 | 5.10 | 3.858 | 1.411", "2.65 | 6.07 | (5.366) | 2.617"]}, "host_crystal": {"primitive_cell_Å": ["0.0000 3.0398 0.0000", "-1.3888 0.0000 5.6410", "6.1283 -1.5199 0.0022"], "supercell_matrix": [[-2, -2, -1], [-4, 1, 0], [1, -1, -2]], "nearest_image_Å": 12.6, "means_over_directions_in_r²SCAN": {"optical_permittivity": 3.78, "static_permittivity": 11.0, "mean_longitudinal_optical_phonon_meV": 80}, "masses_of_one_band_and_valley_in_HSE06": {"electron": {"density_of_states": 0.27, "harmonic_mean": 0.27}, "hole": {"density_of_states": 3.7, "harmonic_mean": 3.6}}}, "notes_on_the_results": {"notes_with_values_in_HSE06_unless_they_name_another_method": ["In the search for starts this pair at -1 lay above its separated parts at every Fermi level, so there it isn't bound, and would last only while they can't move."]}, "run_times": ["HSE06 relaxation and search for lower electronic states in our DFT code, 3 runs (170 atoms): 24 to 27 s each on one H100.", "HSE06 in our DFT code: both charges' relaxations, the points of both curves, and the searches for lower electronic states (170 atoms): 202 s on one H100.", "HSE06 relaxation of the perfect supercell, and band edges in the primitive cell, in our DFT code (170 atoms): 19 s on one H200.", "HSE06 electron–phonon couplings with the band edges in our DFT code (170 atoms): 191 s on one H100.", "DD-r²SCAN in our DFT code: both charges' relaxations, the points of both curves, and the searches for lower electronic states (170 atoms): 289 s on one H100.", "DD-r²SCAN relaxation of the perfect supercell, and band edges in the primitive cell, in our DFT code (170 atoms): 17 s on one H200.", "HISS in our DFT code: both charges' relaxations, the points of both curves, and the searches for lower electronic states (170 atoms): 290 s on one H100.", "HISS relaxation of the perfect supercell, and band edges in the primitive cell, in our DFT code (170 atoms): 51 s on one H200.", "r²SCAN in our DFT code: both charges' relaxations, the points of both curves, and the searches for lower electronic states (170 atoms): 888 s on 32 vCPUs (Intel Xeon 6975P-C).", "r²SCAN relaxation of the perfect supercell, and band edges in the primitive cell, in our DFT code (170 atoms): 20 s on 32 vCPUs (AMD EPYC)."]}